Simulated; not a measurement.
{"defect": "a dangling bond on Si, backed by three Si (a model of the Pb1 centre)", "passivant": "F", "place": "0.6 Å into the Si from interface 2, Si(001) under nitrided SiO₂", "stack": "nitrided SiO₂ on Si(001)", "series": ["one dangling bond's passivants (at H136, a dangling bond on Si, backed by three Si (a model of the Pb1 centre)) in a stack of nitrided SiO₂ on Si(001), by the passivant", "F on the dangling bonds in a stack of nitrided SiO₂ on Si(001)"], "model": "The clean cell has 262 atoms and is 12.2 × 12.2 Å in the plane. It repeats 18 Å of Si and 12 Å of amorphous SiO₂, with no vacuum. In the plane the Si has r²SCAN's lattice constant (a = 5.444 Å). The film is one small, fully bonded network of about 2.3 g/cm³, which stands in for the glass. It has six N atoms near interface 1 and three near interface 2, but its band edges and permittivity are taken as the pure oxide's. The channel's atoms with one, two and three bonds to O or N number 4, 4 and 2 at interface 1, and 4, 6 and 1 at interface 2. The cell is one of 48 networks that were annealed by switching bonds under a model of springs, with five H atoms on chosen sorts of site. The learned potential PET-MAD relaxed the lowest, and r²SCAN chose among eight for a low energy, a clean gap, a small field in the channel and a usual density. The cell was aged until 47 anneals and pushes with PET-MAD proposed nothing that r²SCAN put 0.01 eV lower. r²SCAN then relaxed its atoms and its period. A real interface has many local structures, and this is only one.", "method": "Plane-wave PAW DFT in our DFT code, with waves that fade out about a cutoff of 510 eV and end at 561, the one k-point (¼, ¼, ¼) and 0.01 eV of Gaussian smearing. The meta-GGA r²SCAN and the screened hybrid HSE06 each relaxed all the atoms, at a fixed lattice. The learned potential PET-MAD, which knows no charge, relaxed 11 starts of the bare defect and 40 with the passivant, and proposed their forms. Rough neutral single points, and then the relaxed states' orbitals, suggested which charges could be stable with the Fermi level between about -1.6 and 2.7 eV on HSE06's scale below. No charge past ±4 was tried, nor past ±2 in a cell that differs from the clean one only by an O atom or an added H. r²SCAN relaxed the likeliest forms, and any that were built by rule, with the charge +1, 0 or −1 when bare and 0 with the passivant. In each charge that the passivated one held, it also relaxed any new form among the lowest two that another learned potential found from those forms and 32 or more distortions. For the passivated defect that search had two rounds, whose starts and forms are counted together, repeats included. The second had more and other distortions, and handed up to twice as many forms to r²SCAN. HSE06 relaxed the lowest of them, and further starts. Each charge's lowest state was then solved again with a free spin and a search for lower electronic states. A charge counts only if it stays at the defect, and its periodic images are removed by this study's own solution of Komsa and Pasquarello's model for layered dielectrics. The single points are only of the charges that HSE06 holds. So small a cell can't show a shallow level. A layer's band edges are calculated apart, in the same functional on a k-mesh, and lined up by the potential at its inner atoms. They are the bulk material's, and lack a thin layer's confinement, though a monolayer's are those of the lone sheet. A crystal's have r²SCAN's shift from spin–orbit coupling, which nothing else has, and a glass's lie in the tails of its bands. No energy has vibrations or temperature.", "known_errors": "Against 10 measured activation energies of H₂'s reaction with dangling bonds and of the H's loss, with zero-point terms, HSE06 was 0.35 eV off on average (16% of their size). That missed our marks, but beat predicting no change between like cases. The others' mean misses were: HISS 0.36 eV (17%), r²SCAN 0.39 eV (18%). At the Si and Ge of a channel, its barriers counted from H₂ in the gas were on average 0.33 eV too low (21%), and its energies to free an H atom 0.48 eV too high (18%). Some of the measured barriers count from H₂ dissolved in the oxide, which could move that first error by 0.1 eV (6%) either way. Those are all in Si, SiGe, SiC or SiO₂, and no other material's, passivant's or step's energy was checked. r²SCAN's anharmonic X–H stretches were on average 2.6% from 12 measured ones, some of them on free surfaces. That failed our check, as it did no better between like cases than predicting no change. Against 10 measured levels of dangling bonds at Si and SiC under SiO₂, HSE06 was 0.58 eV off on average (28% of the gap). That failed our check, as it did no better between like cases than predicting no change. On Si its +1/0 levels were on average 0.31 eV too low (28%), and its 0/−1 levels 0.13 eV too high (12%). On SiC those of a C adatom over a second-layer C, which may not be the measured centre, were 2.01 eV too high (62%). Against 46 measured levels of main-group defects in bulk crystals, placed in the middle of such stacks' channels, HSE06 gave a value for 43, and was 0.13 eV off on average (7% of the gap). That missed our marks, but beat predicting no change between like cases. Against 24 measured levels of transition metals placed likewise, HSE06 was 0.18 eV off on average (13% of the gap). That passed our check. Against 9 measured levels in insulators, which are less surely assigned, HSE06 gave a value for 7, and was 0.54 eV off on average (8% of the insulator's calculated gap), mostly too low. That missed our marks, but beat predicting no change between like cases. Against 36 measured valence offsets at insulators, HSE06 was 0.73 eV off on average (36% of their size), mostly too low. That missed our marks, but beat predicting no change between like cases. HSE06's isotropic hyperfine couplings were a median of 22% from 9 measured ones. That missed our marks, but beat predicting no change between like cases. A 4×4 k-mesh moved r²SCAN's formation energies of seven defects by up to 0.03 eV (about 1%) in a stack on Si that is 12 Å wide, and a Si vacancy's by 0.18 eV (about 5%) in one of 11 Å. The search for forms had one round unless the method says two, and it can miss a lower one, above all in a glass. After one round, a harder search put some charge over 0.1 eV lower in r²SCAN in 18 of 70 random defects, by 0.55 eV on average (19% of those formation energies) and up to 1.3. After two, a third round did so in 8 of 50 others, by 0.47 eV on average (23% of those formation energies) and up to 1.0. A state with fewer than two unpaired electrons had our DFT code's light search for lower electronic states, and its standard one lowered none of 180 such states. In 139 defects, VASP's r²SCAN levels on the same structures differed by 0.02 eV on average (0.8% of the first layer's HSE06 gap). In 73 cases drawn at random, a wider search from another seed found a passivated form over 0.1 eV lower in r²SCAN for 21, by up to 3.44 eV (74% of its binding energy). In 69 cases, VASP's r²SCAN binding energy on the same structures differed by 0.03 eV on average (0.5%).", "notes": ["The stack was built round an H atom at this site, so a larger passivant may have less room than one that was there as the insulator grew.", "In each charge the search preferred forms in which the passivant stays as a cap on that atom. One with other bonds can be lower.", "The lone interstitial: In HSE06's charge +1 it brings the new bonds Si70–F263 and Si72–F263. In HSE06's charge −1 it brings the new bond Si83–F263.", "Bare: At a level outside the gap of Si, one of the two charges would in time give its carrier to those bands. It stays at the defect here, since this thin cell's gap is wider or its own atoms hold it.", "With the passivant: No other charge was run, as no form had an orbital at the defect that could take one in that range. This cell can't show a shallow level.", "With the passivant: The defect may have further levels in its own layer's wider gap, since a charge whose orbital lies in the bands of Si can't be kept on it here."], "conventions": "Edges, levels and orbitals count from each functional's own valence edge of Si, where that layer comes nearest to the bare defect, though a lone interstitial inside that layer counts from the edge at its own place. A built-in field makes that edge vary with depth, which moves any energy that changes the charge. A binding energy is what it takes to remove the passivant, and a reaction energy is negative where passivation gives energy off. An energy at an edge or at mid-gap has the Fermi level there in Si, and each defect in its lowest held charge. Atoms keep their numbers in the clean stack, added ones follow those, and z runs across the layers. Each near atom is at its periodic image nearest the defect, so a bond may cross the cell's edge. An IAO charge is an atom's charge in our DFT code's intrinsic atomic orbitals.", "band_edges_eV": {"HSE06": {"Si": {"valence": 0.0, "conduction": 1.13}, "amorphous SiO₂": {"valence": -3.77, "conduction": 3.7}}, "HISS": {"Si": {"valence": 0.0, "conduction": 1.41}, "amorphous SiO₂": {"valence": -4.27, "conduction": 4.27}}, "TASK": {"Si": {"valence": 0.0, "conduction": 1.0}, "amorphous SiO₂": {"valence": -3.57, "conduction": 4.93}}, "r²SCAN": {"Si": {"valence": 0.0, "conduction": 0.76}, "amorphous SiO₂": {"valence": -3.19, "conduction": 3.17}}, "G₀W₀ from HSE06, in the bulk crystal, on HSE06's scale, with no like correction to the defect's levels": {"known_error": "G₀W₀'s edges aren't shown to be better than the hybrids'. It has no vertex terms or vibrations, its gap of Si is 1.41 eV, or 26% over the 1.12 measured at room temperature, and a start from r²SCAN made seven crystals' gaps 6 to 15% narrower.", "Si": {"valence": -0.55, "conduction": 0.86}}}, "binding_energy_eV": {"against a free F atom": {"with both in charge 0": {"HSE06": 5.69, "HISS": 5.79, "r²SCAN": 5.82}, "at the valence edge": {"HSE06": 5.69, "HISS": 5.79, "r²SCAN": 5.82}, "at mid-gap": {"HSE06": 5.69, "HISS": 5.79, "r²SCAN": 5.82}, "at the conduction edge": {"HSE06": 5.44, "HISS": 5.62, "r²SCAN": 5.68}}, "against interstitial F, as found at one place 8.7 Å into the Si": {"at the valence edge, where HSE06 gives that the charge +1": {"HSE06": 2.56, "r²SCAN": 2.73}, "at mid-gap, where HSE06 gives that the charge +1": {"HSE06": 3.12, "r²SCAN": 3.11}, "at the conduction edge, where HSE06 gives that the charge −1": {"HSE06": 2.85, "r²SCAN": 2.99}}}, "reaction_energy_at_mid-gap_eV": {"exchanging atoms with F₂ molecules": {"HSE06": -4.91, "HISS": -5.14, "r²SCAN": -4.96}, "from HF, giving off 1/2 H₂": {"HSE06": -2.0, "HISS": -2.1, "r²SCAN": -2.14}}, "effect on the gap of Si": {"bare, it has a deep level in the gap; with the passivant, it is neutral across the gap": ["HSE06", "HISS", "r²SCAN"]}, "lowest_held_charges_as_the_Fermi_level_rises_through_that_gap": {"bare": {"HSE06": ["0", "−1"], "HISS": ["0", "−1"], "TASK": ["0", "−1"], "r²SCAN": ["0", "−1"]}, "passivated": {"HSE06": ["0"], "HISS": ["0"], "r²SCAN": ["0"]}}, "charge_transition_levels_eV": {"bare": {"+1/0": {"HSE06": -0.12, "HISS": -0.02, "TASK": -0.48, "r²SCAN": -0.37}, "0/−1": {"HSE06": 0.88, "HISS": 1.24, "TASK": 0.64, "r²SCAN": 0.63}}, "passivated": "No deep level was found."}, "agreement_of_the_functionals": {"spread_of_the_binding_energy_at_mid-gap": "0.13 eV, or 2% of HSE06's binding energy", "all_give_the_reaction_with_the_elements_one_sign": true, "all_give_one_effect_on_the_gap": true}, "bare_at_mid-gap_in_HSE06": [{"charge": "0", "net_spin_moment_mu_B": 1, "atoms": [{"atom": "Si5", "bonds_angstrom": {"Si15": 2.314, "Si14": 2.317, "Si1": 2.349}, "bond_angles_degrees": [107.1, 110.4, 111.0], "iao_charge": -0.1, "iao_charge_in_the_clean_stack": 0.0}], "largest_move_of_a_host_atom_angstrom": {"within 5 Å": 0.07, "beyond": 0.01}, "hirshfeld_spins": {"Si5": 0.61}, "hyperfine_couplings_MHz": [{"atom": "Si5", "isotope": "Si-29", "isotropic": -315.8, "principal_values": [-460.3, -244.2, -242.9]}, {"atom": "Si22", "isotope": "Si-29", "isotropic": -32.7, "principal_values": [-41.9, -29.0, -27.1]}, {"atom": "Si24", "isotope": "Si-29", "isotropic": -28.8, "principal_values": [-39.9, -23.8, -22.7]}, {"atom": "Si1", "isotope": "Si-29", "isotropic": -5.1, "principal_values": [-10.9, -3.1, -1.3]}], "localised_orbitals": [{"eV": -0.37, "spin": "up", "filling": 1.0, "share_on_the_near_atoms": 0.5, "largest_shares": {"Si5": 0.24, "Si24": 0.04, "Si15": 0.04, "Si14": 0.04}}, {"eV": 1.25, "spin": "down", "filling": 0.0, "share_on_the_near_atoms": 0.73, "largest_shares": {"Si5": 0.41}}], "included_correction_for_periodic_images_eV": 0.0}], "passivated_in_HSE06": [{"charge": "0", "net_spin_moment_mu_B": 0, "atoms": [{"atom": "F263", "bonds_angstrom": {"Si5": 1.61}, "iao_charge": -0.54}, {"atom": "Si5", "bonds_angstrom": {"F263": 1.61, "Si15": 2.329, "Si14": 2.341, "Si1": 2.366}, "bond_angles_degrees": [107.1, 107.6, 108.6, 109.0, 109.3, 114.9], "iao_charge": 0.55, "iao_charge_in_the_clean_stack": 0.0}], "new_bonds_angstrom": {"Si5–F263": 1.61}, "largest_move_of_a_host_atom_angstrom": {"within 5 Å": 0.04, "beyond": 0.02}, "included_correction_for_periodic_images_eV": 0.0, "near_atoms_angstrom": {"Si5": [-0.48, -0.07, 0.64], "F263": [0.48, 0.07, -0.64], "Si15": [0.37, -1.77, 1.99], "Si1": [-2.61, -0.78, -0.11], "Si14": [-0.72, 1.87, 1.92], "O251": [-2.34, -1.23, -1.65], "O232": [-0.41, 2.51, -1.97], "O258": [3.31, 1.33, -0.66], "O134": [-3.77, 0.33, 0.2], "Si4": [1.29, -3.51, 0.73], "O135": [-3.24, -2.02, 0.73], "O188": [2.73, -2.83, 0.39], "O239": [2.05, 1.92, -2.89], "Si175": [0.58, 2.4, -3.25], "Si26": [2.26, -1.1, 3.27], "Si22": [-2.64, 1.33, 3.17], "Si24": [-1.42, -2.45, 3.32], "Si179": [3.47, 1.55, -2.23], "O247": [-0.15, 1.33, -4.21]}}], "run_times": ["r²SCAN relaxation in our DFT code, 31 runs (261 to 263 atoms): 54 to 724 s each on 16 vCPUs (AMD EPYC, AMD EPYC 9755, Intel Xeon, Intel Xeon 6975P-C, Intel Xeon Platinum 8259CL).", "search of the defect's forms with the learned potential PET-MAD, 5 runs (261 to 263 atoms): 238 to 391 s each on 16 vCPUs (AMD EPYC, Intel Xeon).", "r²SCAN single point with a search for lower states in our DFT code, 7 runs (261 to 263 atoms): 115 to 335 s each on 16 vCPUs (AMD EPYC, AMD EPYC 9755, Intel Xeon).", "r²SCAN rough single points on the proposed forms in our DFT code, 10 runs (261 to 263 atoms): 105 to 516 s each on 16 vCPUs (AMD EPYC, AMD EPYC 9755, Intel Xeon, Intel Xeon 6975P-C).", "HSE06 relaxation in our DFT code, 4 runs (261 to 262 atoms): 18 to 23 s each on one H200.", "HSE06 single point with a search for lower states in our DFT code, 4 runs (261 to 262 atoms): 33 to 40 s each on one H200.", "HISS single point with a search for lower states in our DFT code, 4 runs (261 to 262 atoms): 59 to 74 s each on one H200.", "TASK single point with a search for lower states in our DFT code, 4 runs (261 to 262 atoms): 135 to 201 s each on 16 vCPUs (AMD EPYC).", "relaxations with a learned potential, and not DFT, 6 runs (262 to 263 atoms): 3 to 12 s each on one shared H100.", "HSE06 relaxation in our DFT code, 5 runs (262 to 263 atoms): 688 to 2,428 s each on 16 vCPUs (AMD EPYC 9755, Intel Xeon).", "HSE06 single point with a search for lower states in our DFT code, 4 runs (262 to 263 atoms): 686 to 2,479 s each on 32 vCPUs (AMD EPYC, Intel Xeon).", "HISS single point with a search for lower states in our DFT code (262 atoms): 53 s on one H100."]}